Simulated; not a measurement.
{"formula": "V3Cr2Ni", "space_group": "P4/mmm", "property": "optical response and colour of a metal", "method": {"name": "r²SCAN", "program": "dft", "known_error": "In our tests on 21 metals, its reflectance near 633 nm missed the measured one by 4 percentage points in the median, but by 19 to 28 in copper, TiN and AuAl₂, and in an earlier test by 38 in VN."}, "notes": ["The spectrum is that of independent particles, without local fields or spin–orbit coupling. The free electrons' damping isn't calculated, but taken as 0.1 eV. The transitions between bands are smeared by 0.1 eV, and their lifetimes, which would smooth peaks and dips, are left out.", "A reflectance is a flat surface's at normal incidence, and the colour is that of its mirror reflection in daylight. They and ε are means over polarisations. The film is free-standing and has that mean ε, and the sunlight is AM1.5G. The sphere is far smaller than the wavelength, and a value for a range is a mean over photon energy.", "These are the figures of the magnetic order that is given, and can change much with that order. The plasma energy and colour can be far off if the moments are false.", "The lowest plasmon is taken as the first energy at which ε₁ rises through zero with an ε₂ under 2, or under 5 if that zero is sharp. The strongest peak of energy loss can lie far higher. Over 8 eV ε₁ often grazes zero, so the plasmon can be many eV wide, and another zero could have counted. Its energy hasn't been tested against measurement.", "The remaining notes are on the crystal's structure and ground state.", "r²SCAN puts the magnetic metals Cr, Fe and Co too low in energy beside many of their compounds, so one that has been made can seem unstable, most of all where that element is among its competing phases.", "r²SCAN can give a metal moments that are too large, or that the real one lacks, and can choose the wrong order."], "values": {"unscreened_plasma_energy_of_free_electrons_eV": 3.9, "least_unscreened_plasma_energy_over_polarisations_eV": 3.37, "polarisation_of_plasmon_and_onset": "across c", "lowest_plasmon_eV": 12.78, "interband_onset_eV": null, "reflectance_percent": {"450 nm": 60, "550 nm": 54, "633 nm": 54, "650 nm": 54}, "permittivity_at_633_nm": {"ε1": 9.8, "ε2": 26}, "interband_ε2": {"0.5 eV": 87, "0.75 eV": 50, "1 eV": 35, "1.25 eV": 25, "1.5 eV": 25, "2 eV": 26, "3 eV": 29, "5 eV": 9.6}, "colour_CIELAB": {"L*": 79, "a*": 2, "b*": -5, "C*": 5}, "sunlight_absorbed_by_an_opaque_piece_percent": 41, "daylight_through_a_10_nm_film_percent": 16, "width_of_hyperbolic_range_eV": 0.0, "absorption_of_a_small_sphere_in_water_um2_per_um3": {"400 to 700 nm": 7.9, "700 to 1350 nm": 4.6}, "mean_interband_ε2_from_800_to_2500_nm": 39}, "structure": {"cell": {"a": 2.952, "c": 8.629}, "sites": [["V", "1a", 0, 0, 0], ["V", "2g", 0, 0, 0.3339], ["Cr", "2h", 0.5, 0.5, 0.1707], ["Ni", "1d", 0.5, 0.5, 0.5]], "relaxed_in": "r²SCAN", "starting_structure": "a calculated one from the Alexandria database"}, "ground_state": {"method": "r²SCAN", "program": "dft", "energy_above_hull_meV_per_atom": 77, "magnetic_order": "ferrimagnetic"}, "notes_on_the_results": {"notes": ["The free electrons' plasma energy is 3.90 eV (4.1 across c and 3.4 along c). The plasmon is given for light polarised across c, where the crystal conducts best. That polarisation's ε₁ first rises through zero at 1.24 eV, but with an ε₂ of 23 that is too damped to count as a plasmon. The lowest zero that is sharp, or has little loss, is the plasmon at 12.78 eV.", "Up to 8 eV, the mean ε₂ of the transitions between bands has a local peak of 33 at 2.7 eV. For light polarised across c, the ε₂ of the transitions between bands is already over 1 at 0.3 eV, the lowest energy that is looked at, so no onset is given. A clear window, in which it stays under 1 just above the plasmon, is looked for only where the plasmon lies under 5 eV.", "At 633 nm, depending on the polarisation, it reflects 53% across c and 56% along c, a contrast of 3 points.", "The absorption of a small sphere of it in water has no strong, clear peak between 0.5 and 5 eV, but rises to 35 μm² per μm³ by 5 eV. The sphere's plasmon needs ε₁ near −3.5 and a small ε₂.", "From 1.16 eV to 1.23 eV, ε₁ is negative for one polarisation and positive for another, and that is the widest of several such stretches. But to count as hyperbolic it has to be larger in size than ε₂ in both, and no such range is 0.05 eV wide. Within that stretch it comes nearest at 1.21 eV, where ε is −1.5 + 24i across c and 1.7 + 31i along c."]}, "run_times": {"this_property": ["r²SCAN single point with independent-particle optics (6 atoms, 1,152 k-points, 99 bands, k·p interpolation between the k-points, spin-polarised): 2.5 min on 4 vCPUs (AMD EPYC)."]}}